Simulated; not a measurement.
{"formula": "BaPd3Rh4O12", "space_group": "Im-3", "property": "magnetic ground state among collinear orders", "method": {"name": "r²SCAN", "program": "dft", "known_error": "On oxides and halides that come out as metals without a U in our tests, it told rightly whether a magnet has a net moment or is an antiferromagnet in 25 of 44, and gave moments to 32 of 38 that have no magnetic order. Its competing phases and elements may have used any of our builds. Put on one zero, their energies agreed within 0.13 meV per atom in nine of ten, but about one magnetic run in fifty ended in another state."}, "notes": ["The moments are spins alone, and a site's is that within a sphere whose radius is about 0.4 of its atom's shortest bond.", "Without a U, r²SCAN can turn an insulating oxide or halide with moments into a metal.", "r²SCAN can give a metal moments that are too large, or that the real one lacks, and can choose the wrong order."], "caution": "Some of these results are doubtful; see the notes after them.", "values": {"magnetic_order": "ferromagnetic", "kind_of_order_is_decided_in_this_method": true, "net_moment_μB_per_formula_unit": 2.16, "magnetisation_T": 0.11, "site_moments_μB": {"Pd": 0.15, "Rh": 0.15, "O": 0.08}, "spin_polarisation_at_fermi_level_percent": -71, "list_of_orders": [{"order": "parallel spins", "energy_meV_per_magnetic_atom": 0}, {"order": "spins opposed in half of the Pd–Rh pairs at 3.29 Å, 1/3 of the Rh–Rh pairs at 3.80 Å and 2/3 of the Pd–Pd pairs at 5.37 Å", "energy_meV_per_magnetic_atom": 8.6}, {"order": "no moments", "energy_meV_per_magnetic_atom": 8.7}]}, "structure": {"cell": {"a": 7.6}, "sites": [["Ba", "2a", 0, 0, 0], ["Pd", "6b", 0, 0.5, 0.5], ["Rh", "8c", 0.25, 0.25, 0.25], ["O", "24g", 0, 0.1812, 0.3115]], "relaxed_in": "r²SCAN", "starting_structure": "a calculated one from the Alexandria database"}, "ground_state": {"method": "r²SCAN", "program": "dft", "energy_above_hull_meV_per_atom": 60}, "notes_on_the_results": {"notes": ["By their coarse meshes of k-points, the list's energies can be several meV off.", "The polarisation is averaged over about 0.1 eV, and is negative since it favours the minority spin.", "This is the lowest state found from 17 collinear starts. The list's distances and energies, per Pd or Rh atom, are from rougher runs with fewer k-points, on the structure relaxed from parallel spins. The list leaves out further states, from +9.3 up."]}}